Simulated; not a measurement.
{"formula": "Sr4RhAg", "space_group": "C2/c", "property": "Bader charges", "method": {"name": "r²SCAN, with Bader's analysis of the density", "program": "our DFT code", "known_error": "In our tests on over 100 crystals, our DFT code's and VASP's mean charges of an element differed by 0.01 e in the median, and by about 0.3 e at most, in perchlorates, where our DFT code's match a calculation with all the electrons."}, "notes": ["A Bader charge is not an oxidation state: in a salt it's usually smaller, and in an alloy it also counts how the atoms share the space.", "Our own script averages the atoms' charges, and gives any maximum of the density on a bond between two like atoms of a non-metal or metalloid to those atoms.", "Electrons between the atoms, as in an electride, count as an atom's unless the density has a maximum there."], "structure": {"cell": {"a": 9.98, "b": 14.594, "c": 7.001, "beta": 123.51}, "sites": [["Sr", "8f", 0.1184, 0.171, 0.092], ["Sr", "8f", 0.2123, 0.4398, 0.2786], ["Rh", "4e", 0, 0.0007, 0.25], ["Ag", "4e", 0, 0.6366, 0.25]], "relaxed_in": "r²SCAN", "starting_structure": "a calculated one from the Alexandria database"}, "values": {"mean_charges_e": {"Sr": 1.05, "Rh": -2.17, "Ag": -2.04}, "mean_basin_volumes_Å3": {"Sr": 28.2, "Rh": 42.7, "Ag": 57.1}}, "ground_state": {"method": "r²SCAN", "program": "our DFT code", "energy_above_hull_meV_per_atom": 16, "magnetic_order": "none"}, "run_times": {"this_property": ["Our DFT code, r²SCAN single point with Bader charges (12 atoms, 224 k-points): 23 s on 16 vCPUs (AMD EPYC)."]}}